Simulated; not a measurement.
{"formula": "Sr5Mo2N7", "space_group": "P-1", "property": "surface energy and band edges", "of": {"face": "(0 1 0)", "termination": "Sr, with N at 0.33 Å and N at 1.04 Å beneath it as cut"}, "method": {"name": "r²SCAN on a slab, with HSE06 for the band edges that are marked so", "program": "dft", "known_error": "In our tests on ten faces, ionisation energies were on average 0.4 eV off in HSE06 and 0.8 in r²SCAN, and up to 1.1 and 1.7 too low (MgO), and seven faces' affinities 0.3 and 0.4 eV off on average, and up to 0.9 and 1.2; the surface energy is untested."}, "notes": ["The band edges are the crystal's own, and leave out the face's states in the gap.", "The cut parts a slightly buckled plane of atoms, and a face that ends in the whole plane can have very different values.", "The cut breaks 16.7 Sr–N (2.55 to 2.93 Å) bonds per nm², besides 6.7 Sr–N (3.36 to 3.54 Å) contacts, for the two new faces together.", "The slab is bare and stoichiometric. A learned potential (PET-OMat) chose its cut and starting positions, from which r²SCAN relaxed it, with its middle held. A reconstruction may have been missed.", "The remaining notes are on the crystal's structure and ground state.", "The gap in r²SCAN is typically 20 to 30% too narrow, by our tests."], "caution": "Some of these results are doubtful; see the notes after them.", "values": {"surface_energy_J_per_m2": 0.91, "ionisation_energy_eV": 1.81, "electron_affinity_eV": 0.4, "ionisation_energy_hse06_eV": 2.17, "electron_affinity_hse06_eV": 0.08, "gap_at_face_eV": 0.69, "empty_surface_states_below_conduction_bottom_eV": 0.73, "tensile_surface_stress_averaged_over_directions_N_per_m": -0.5, "outer_atoms_move_out_from_slab_middle_A": {"Sr": -0.19}}, "structure": {"cell": {"a": 6.453, "b": 9.26, "c": 9.316, "alpha": 64.71, "beta": 83.38, "gamma": 89.38}, "sites": [["Sr", "2i", 0.0959, 0.2087, 0.4241], ["Sr", "2i", 0.2057, 0.4158, 0.6483], ["Sr", "2i", 0.237, 0.0115, 0.0595], ["Sr", "2i", 0.3473, 0.5904, 0.1746], ["Sr", "2i", 0.3972, 0.845, 0.7383], ["Mo", "2i", 0.0783, 0.3563, 0.0252], ["Mo", "2i", 0.3802, 0.785, 0.4134], ["N", "2i", 0.0318, 0.5518, 0.8234], ["N", "2i", 0.0892, 0.8082, 0.9645], ["N", "2i", 0.15, 0.6729, 0.3989], ["N", "2i", 0.2694, 0.9491, 0.4584], ["N", "2i", 0.3476, 0.2991, 0.0514], ["N", "2i", 0.451, 0.1359, 0.783], ["N", "2i", 0.4672, 0.3465, 0.4223]], "relaxed_in": "r²SCAN", "starting_structure": "a measured one from the Crystallography Open Database", "slab": {"atoms": 84, "thickness_A": 25.1, "surface_cell": {"a": 6.45, "b": 9.32, "gamma": 96.6}}}, "ground_state": {"method": "r²SCAN", "program": "dft", "energy_above_hull_meV_per_atom": 0, "magnetic_order": "none"}, "notes_on_the_results": {"notes": ["The lowest of the face's empty states lies only 1.13 eV under the vacuum level, and so may reach well outside the face."]}, "run_times": {"this_property": ["The learned potential PET-OMat, first guess at the structure, which DFT may not use (28 atoms): 15 s on 4 vCPUs (AMD EPYC).", "The learned potential PET-OMat, screening and relaxations of candidate slabs, 4 runs: from 2.6 min (at most 128 atoms, 1 face) to 7.8 min (at most 128 atoms, 14 faces) on 16 vCPUs, summing to 18 min.", "r²SCAN relaxation in a fixed cell, 7 runs (cell with vacuum): from 29 s (56 atoms, 6 k-points, 6 steps) to 2.2 min (84 atoms, 24 k-points, 6 steps) on 16 vCPUs (AMD EPYC), summing to 8.5 min.", "r²SCAN single point, 15 runs: from 13 s (28 atoms, 36 k-points) to 5.0 min (84 atoms, 54 k-points, cell with vacuum) on 16 vCPUs (AMD EPYC), summing to 19 min.", "r²SCAN single point with band energies, 4 runs: from 11 s (28 atoms, 24 k-points, bands at 1 k-point) to 1.9 min (84 atoms, 20 k-points, bands at 17 k-points, cell with vacuum) on 16 vCPUs (AMD EPYC), summing to 3.8 min.", "HSE06 single point with band energies (28 atoms, 36 k-points, bands at 2 k-points): 42 s on 32 vCPUs (AMD EPYC).", "HSE06 single point, 3 runs (56 atoms, cell with vacuum): from 95 s (4 k-points) to 4.3 min (12 k-points) on 16 vCPUs (AMD EPYC), summing to 8.3 min.", "Together these used 16 vCPU-hours.", "These runs were for 4 cuts of its faces together."]}}